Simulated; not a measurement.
{"formula": "Cu3(SeO3)2Cl2", "space_group": "C2/m", "property": "magnetic ground state among collinear orders", "method": {"name": "r²SCAN+U+rVV10 (U = 3 eV on Cu)", "program": "dft", "known_error": "It can choose the wrong order, or give one to a crystal that really has none, and on three antiferromagnets of divalent Cu in our tests, r²SCAN with a U made the strongest coupling 1.3 to 1.9 times the measured one. Its competing phases and elements may have used one too. Put on one zero, their energies agreed within 0.13 meV per atom in nine of ten, but about one magnetic run in fifty ended in another state."}, "notes": ["The moments are spins alone, and a site's is that within a sphere whose radius is about 0.4 of its atom's shortest bond.", "A label such as Cu1 counts that element's sites, in the structure's order.", "In our tests on ten oxides and oxychlorides of divalent Cu, the gap in r²SCAN with a U missed measured ones by 0.4 eV on average, and was from 1.0 too narrow to 0.4 too wide."], "caution": "Some of these results are doubtful; see the notes after them.", "structure": {"cell": {"a": 8.951, "b": 6.189, "c": 7.529, "beta": 111.29}, "sites": [["Cu", "2a", 0, 0, 0], ["Cu", "4i", 0.4226, 0, 0.1712], ["Se", "4i", 0.1575, 0, 0.734], ["Cl", "4i", 0.2889, 0, 0.3711], ["O", "4i", 0.3527, 0, 0.8667], ["O", "8j", 0.0812, 0.1912, 0.8506]], "relaxed_in": "r²SCAN+U+rVV10 (U = 3 eV on Cu)", "starting_structure": "a measured one from the Crystallography Open Database"}, "values": {"magnetic_order": "antiferromagnetic", "kind_of_order_is_decided_in_this_method": true, "net_moment_μB_per_formula_unit": 0.0, "site_moments_μB": {"Cu1": [0.67, -0.67], "Cu2": [0.69, -0.69], "Cl": [0.06, -0.06], "O1": [0.03, -0.03]}, "list_of_orders": [{"order": "the ground state's order (spins opposed in none of the Cu2–Cu2 pairs at 3.34 Å, all of the Cu1–Cu2 pairs at 3.52 Å, none at 3.57 Å and 2/3 of the Cu2–Cu2 pairs at 4.55 Å)", "energy_meV_per_magnetic_atom": -54}, {"order": "spins opposed in none of the Cu2–Cu2 pairs at 3.34 Å, all of the Cu1–Cu2 pairs at 3.52 Å, none at 3.57 Å and all of the Cu2–Cu2 pairs at 4.55 Å", "energy_meV_per_magnetic_atom": -54}, {"order": "spins opposed in none of the Cu2–Cu2 pairs at 3.34 Å, all of the Cu1–Cu2 pairs at 3.52 Å, all at 3.57 Å and 1/3 of the Cu2–Cu2 pairs at 4.55 Å", "energy_meV_per_magnetic_atom": -54}, {"order": "spins opposed in all of the Cu2–Cu2 pairs at 3.34 Å, half of the Cu1–Cu2 pairs at 3.52 Å, all at 3.57 Å and 1/3 of the Cu2–Cu2 pairs at 4.55 Å", "energy_meV_per_magnetic_atom": -37}, {"order": "parallel spins", "energy_meV_per_magnetic_atom": 0}]}, "ground_state": {"method": "r²SCAN+U+rVV10", "program": "dft", "energy_above_hull_meV_per_atom": 6}, "notes_on_the_results": {"notes": ["By their coarse meshes of k-points, the list's energies can be several meV off.", "Spins are parallel out to 3.34 Å, and opposed in 2/3 of the Cu1–Cu2 pairs at 3.52 Å and in all of the Cu2–Cu2 pairs at 4.47 Å. The spins form alternating (010) layers, 3.1 Å apart.", "This is the lowest state found from 14 collinear starts. The list's distances and energies, per Cu, are from rougher runs with fewer k-points, on the structure relaxed from parallel spins. With the two compared states relaxed and with the full k-points, this state lies 57 meV per Cu below parallel spins. The list leaves out further states, from −53 up.", "The electrons with a U may settle in several states, and this is the lowest that a search found in this cell."]}}